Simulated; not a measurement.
{"formula": "LiBaMnO3", "space_group": "Cmcm", "property": "lattice thermal conductivity", "of": {"temperature_K": 600}, "method": {"name": "the phonons' Boltzmann equation with three-phonon, four-phonon and isotope scattering but none by spins, and wave-like tunnelling between branches, on forces from r²SCAN+U", "program": "The DFT code, phono3py 4.13 and FourPhonon 1.3, with our own scripts for the force constants", "known_error": "In our tests near 300 K, some in PBEsol, crystals that were too anharmonic for this method or had imaginary modes came out at 0.3 to 4 times the measured value."}, "notes": ["The crystal is taken as perfectly ordered, and any mixing of its elements on one kind of site, as in a solid solution, would usually lower the conductivity, and greatly if their masses differ widely.", "The forces are those of the antiferromagnetic state that was calculated, at 0 K. Heat that the spins carry is left out, and so is their scattering of phonons. That scattering would lower the lattice's part, above all where the spins are disordered. In our test at 300 K, MnF₂, MnO and MnTe, and NiO and Fe₂O₃ with a U, came out at 0.7 to 1.4 times their measured conductivities, but Cr₂O₃ at 3.4 times.", "An element's sites are numbered in the order in which the structure lists them.", "Wavevectors q are in the reciprocal axes of the conventional cell. After ≡ comes the shortest equivalent one.", "The remaining notes are on the crystal's structure and ground state.", "In our tests on oxides, the gap in r²SCAN with a U missed measured ones by 0.5 eV on average, and was about as often too wide as too narrow.", "r²SCAN+U can choose the wrong magnetic order, or give one to a crystal that really has none."], "caution": "Some of these results are doubtful; see the notes after them.", "structure": {"cell": {"a": 5.469, "b": 10.305, "c": 5.435}, "sites": [["Li", "4c", 0, 0.0742, 0.25], ["Ba", "4c", 0, 0.7786, 0.25], ["Mn", "4c", 0, 0.4625, 0.25], ["O", "4c", 0, 0.262, 0.25], ["O", "8e", 0.2596, 0, 0]], "relaxed_in": "r²SCAN+U (U = 1.7 eV on Mn)", "starting_structure": "a calculated one from the Alexandria database"}, "values": {"conductivity_W_per_m_K": null}, "ground_state": {"method": "r²SCAN+U", "program": "dft", "energy_above_hull_meV_per_atom": 18, "magnetic_order": "antiferromagnetic"}, "notes_on_the_results": {"notes": ["The conductivity isn't settled, since at 600 K the calculated widths of its phonons are on average 12.5% of their frequencies, and we trust this perturbation theory only up to 8%. The fitted force constants give no imaginary phonon.", "The solution itself came to 1.84 W/(m K), as a mean over directions. That and the figures below may be far off, and count as no values. In our tests, crystals that were too anharmonic mostly came out at 0.4 to 0.9 times their measured conductivities, but CuI at 4 times. The force constants were fitted to the forces in 118 randomly displaced supercells, with Born charges found by perturbation theory with PBEsol+U, on the crystal as relaxed in that, with a U of 3.9 eV on Mn.", "By direction, the solution came to 1.60 W/(m K) along a, 1.33 along b and 2.59 along c.", "The heat capacity is 3.06 MJ/(m³ K). In displacements as large as classical thermal motion's, the cubic forces are 26% of the harmonic ones. The strongest bonds set that figure, which says little of a loosely held atom. Over all the modes, most of which carry little heat, the phonons' widths are on average 12.5% of their frequencies. Four-phonon collisions make 23% of the scattering of those that carry the heat.", "Half of the heat is carried by phonons below 82 cm⁻¹, and nine tenths below 424, in a spectrum that reaches 653. Half is carried by free paths of over 2.1 nm, in modes that hold 2.4% of the heat capacity. Half is carried by phonons that are faster than 3.0 km/s, and half by those that live longer than 0.75 ps. These medians follow whichever modes still carry the heat, so more scattering can raise them.", "By frequency, in steps of 100 cm⁻¹ from zero, the shares of the heat are 57, 18, 11, 2, 5 and 5%, with 1% above 600. By branch, counted from the lowest at each wavevector, the first 6 carry 9, 24, 16, 2, 6 and 3%, and the other 30 together 41%.", "These are the 8 modes with the largest shares of the heat on this mesh of 810 wavevectors, each with its number of equivalent wavevectors, its frequency, speed and lifetime, and their joint share: branch 3 at q = (0, 1/5, 0), ×2, 34 cm⁻¹, 5.1 km/s, 16 ps, 3.9%; branch 2 at q = (0, 1/5, 0), ×2, 18 cm⁻¹, 2.8 km/s, 50 ps, 3.7%; branch 2 at q = (1/9, 0, 0), ×2, 18 cm⁻¹, 2.6 km/s, 50 ps, 3.5%; branch 3 at q = (1/9, 1/5, 0), ×4, 50 cm⁻¹, 5.2 km/s, 5.8 ps, 2.6%; branch 3 at q = (1/9, 0, 0), ×2, 44 cm⁻¹, 6.1 km/s, 5.8 ps, 2.2%; branch 2 at q = (1/9, 1/5, 0), ×4, 33 cm⁻¹, 3.5 km/s, 10.0 ps, 2.0%; branch 2 at q = (0, 1/5, 1/9), ×4, 34 cm⁻¹, 3.6 km/s, 8.4 ps, 1.9%; branch 3 at q = (0, 1/5, 1/9), ×4, 49 cm⁻¹, 4.9 km/s, 3.5 ps, 1.4%. The modes nearest Γ also stand for the longer waves that the mesh misses, so their shares, and those of the lowest frequencies, depend on the mesh. The four-phonon rates are sampled at random, so the lifetime and share of a mode that is scattered mostly that way can be far off.", "It would be 25% higher without four-phonon scattering, the same with one isotope of each element, and 1% lower by relaxation times, which treat every collision as resisting the flow. Tunnelling between modes gives 32% of it, or 0.58 W/(m K), which is left out of the shares of the heat above. Our own correction for the longest sound waves, which phono3py's mesh samples poorly, gives 8% of the conductivity. In grains of 100 nm, whose walls scatter every phonon, it is 1.68 W/(m K), or 91% as much. That includes 0.58 W/(m K) of tunnelling, which was calculated again with the walls' scattering added to the modes' widths. Of the heat in those grains, tunnelling aside, half is carried below 97 cm⁻¹ and nine tenths below 445, and the lowest three branches carry 42%. With tunnelling, the conductivity within such a grain is 1.43 W/(m K) along a, 1.10 along b and 2.52 along c. Tunnelling isn't calculated again for the mean values without four-phonon scattering and with one isotope of each element, but is held at 0.58 W/(m K).", "By the fitted force constants, the lowest optical mode at Γ is 70 cm⁻¹, with 49% of its kinetic energy on Ba and 45% on O (28% on O2 and 17% on O1); and the lowest mode of the waves that double the cell, at the zone-boundary point q = (1, 0, 0) ≡ (0, 1, 0), is 44 cm⁻¹, moving the atoms mostly along c, with 96% of its kinetic energy on Ba. A mode can be low because its atoms are heavy, so these shares needn't show which atom is held most loosely.", "At 600 K its phonons are strongly damped. Heat then also shifts their frequencies, which is left out, and can change the value by a third or more.", "A separate calculation of its harmonic spectrum, by frozen waves, found no imaginary mode at its own wavevectors."]}, "run_times": {"this_property": ["Drawing of randomly displaced supercells: 2 s on 4 vCPUs (AMD EPYC).", "r²SCAN+U single point, 122 runs (spin-polarised): from 11 s (36 atoms, 9 k-points) to 66 s (60 atoms, 9 k-points) on 16 vCPUs, summing to 63 min.", "PBEsol+U single point, 5 runs (12 atoms, spin-polarised): from 8 s (36 k-points, light settings) to 34 s (256 k-points) on 4 vCPUs (Intel Xeon), summing to 78 s.", "PBEsol+U search for the lowest filling of the orbitals, 2 runs (12 atoms, 3×3×3 k-mesh, spin-polarised, light settings): 9 to 10 s each on 4 vCPUs (Intel Xeon).", "PBEsol+U relaxation (12 atoms, 72 k-points, spin-polarised, 6 steps): 26 s on 4 vCPUs (Intel Xeon).", "PBEsol+U single point with band energies (12 atoms, 256 k-points, bands at 85 k-points, spin-polarised): 29 s on 16 vCPUs (Intel Xeon).", "PBEsol+U single point with band energies, 2 runs (12 atoms, 256 k-points, spin-polarised): 36 s (bands at 30 k-points) and 39 s (bands at 9 k-points) on 4 vCPUs (Intel Xeon).", "PBEsol+U DFPT permittivity and Born charges with their ground state (12 atoms, 96 k-points, further k-points of its own for the field's response, spin-polarised): 29 s on 16 vCPUs (Intel Xeon).", "phono3py and FourPhonon, phonon Boltzmann transport with three-phonon scattering and randomly sampled four-phonon processes, after a fit of force constants to given forces (12 atoms, 810 three-phonon q-points): 4.1 min on 16 vCPUs (AMD EPYC).", "Together these used 18 vCPU-hours."]}}